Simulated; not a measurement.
{"formula": "Ni4PdPt3", "space_group": "P4/mmm", "property": "optical response and colour of a metal", "method": {"name": "r²SCAN", "program": "dft", "known_error": "In our tests on 21 metals, its reflectance near 633 nm missed the measured one by 4 percentage points in the median, but by 19 to 28 in copper, TiN and AuAl₂, and in an earlier test by 38 in VN."}, "notes": ["The spectrum is that of independent particles, without local fields or spin–orbit coupling. The free electrons' damping isn't calculated, but taken as 0.1 eV. The transitions between bands are smeared by 0.1 eV, and their lifetimes, which would smooth peaks and dips, are left out.", "A reflectance is a flat surface's at normal incidence, and the colour is that of its mirror reflection in daylight. They and ε are means over polarisations. The film is free-standing and has that mean ε, and the sunlight is AM1.5G. The sphere is far smaller than the wavelength, and a value for a range is a mean over photon energy.", "These are the figures of the magnetic order that is given, and can change much with that order. The plasma energy and colour can be far off if the moments are false.", "The lowest plasmon is taken as the first energy at which ε₁ rises through zero with an ε₂ under 2, or under 5 if that zero is sharp.", "The remaining notes are on the crystal's structure and ground state.", "r²SCAN can give a metal moments that are too large, or that the real one lacks, and can choose the wrong order."], "structure": {"cell": {"a": 3.105, "c": 10.883}, "sites": [["Ni", "2g", 0, 0, 0.1264], ["Ni", "2g", 0, 0, 0.3749], ["Pd", "1c", 0.5, 0.5, 0], ["Pt", "1d", 0.5, 0.5, 0.5], ["Pt", "2h", 0.5, 0.5, 0.2496]], "relaxed_in": "r²SCAN", "starting_structure": "a calculated one from the Alexandria database"}, "values": {"unscreened_plasma_energy_of_free_electrons_eV": 6.19, "least_unscreened_plasma_energy_over_polarisations_eV": 6.0, "polarisation_of_plasmon_and_onset": "none, as they are those of the mean ε", "lowest_plasmon_eV": null, "interband_onset_eV": null, "reflectance_percent": {"450 nm": 59, "550 nm": 64, "633 nm": 70, "650 nm": 70}, "permittivity_at_633_nm": {"ε1": -14, "ε2": 18}, "interband_ε2": {"0.5 eV": 106, "0.75 eV": 55, "1 eV": 38, "1.25 eV": 32, "1.5 eV": 24, "2 eV": 17, "3 eV": 12, "5 eV": 5.7}, "plasmonic_quality_−ε1/ε2_at_633_nm": 0.77, "colour_CIELAB": {"L*": 85, "a*": 2, "b*": 6, "C*": 6}, "sunlight_absorbed_by_an_opaque_piece_percent": 27, "daylight_through_a_10_nm_film_percent": 25, "width_of_hyperbolic_range_eV": 0.0, "absorption_of_a_small_sphere_in_water_um2_per_um3": {"400 to 700 nm": 17, "700 to 1350 nm": 3.1}, "mean_interband_ε2_from_800_to_2500_nm": 46}, "ground_state": {"method": "r²SCAN", "program": "dft", "energy_above_hull_meV_per_atom": 74, "magnetic_order": "ferromagnetic"}, "notes_on_the_results": {"notes": ["The free electrons' plasma energy is 6.19 eV (6.0 across c and 6.5 along c). The mean ε₁ first rises through zero at 8.00 eV, but with an ε₂ of 3.2 that is too damped to count as a plasmon. With such a loss a zero counts only if its width is under a fifth of its energy, and this one's width is more than that energy. The mean ε has no plasmon up to 24 eV.", "The mean ε₂ of the transitions between bands is already over 1 at 0.3 eV, the lowest energy that is looked at, so no onset is given.", "The absorption of a small sphere of it in water has no strong, clear peak between 0.5 and 5 eV, but rises to 88 μm² per μm³ by 5 eV. The sphere's plasmon needs ε₁ near −3.5 and a small ε₂.", "From 7.67 eV to 8 eV, the highest that is looked at, ε₁ is negative for one polarisation and positive for another. But to count as hyperbolic it has to be larger in size than ε₂ in both, and no such range is 0.05 eV wide. Within that stretch it comes nearest at 7.82 eV, where ε is −0.13 + 3.3i across c and 0.13 + 3.4i along c."]}, "run_times": {"this_property": ["r²SCAN single point with independent-particle optics (8 atoms, 864 k-points, 432-point k-mesh for the optics, 150 bands, k·p interpolation between the k-points, spin-polarised): 5.8 min on 4 vCPUs (Intel Xeon)."]}}